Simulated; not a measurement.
{"formula": "Sc4CoRh", "space_group": "C2/c", "property": "magnetic ground state among collinear orders", "method": {"name": "r²SCAN", "program": "dft", "known_error": "On metals of V to Ni other than oxides and halides in our tests, it told rightly whether a magnet has a net moment or is an antiferromagnet in 82 of 96, made strong magnets' net moments 14% too large on average, and gave moments to 13 of 22 that have no magnetic order. Its competing phases and elements may have used any of our builds. Put on one zero, their energies agreed within 0.13 meV per atom in nine of ten, but about one magnetic run in fifty ended in another state."}, "notes": ["The moments are spins alone, and a site's is that within a sphere whose radius is about 0.4 of its atom's shortest bond.", "A label such as Sc1 counts that element's sites, in the structure's order.", "r²SCAN puts the magnetic metals Cr, Fe and Co too low in energy beside many of their compounds, so one that has been made can seem unstable, most of all where that element is among its competing phases.", "Plain r²SCAN's moments in the antiferromagnetic metals that we tested were about right where the measured ones are large, but 1 to 2 μB too high where those are about 2 μB or less. Plain r²SCAN also gives moments, small or large, to many metals that have no magnetic order."], "caution": "Some of these results are doubtful; see the notes after them.", "values": {"magnetic_order": "antiferromagnetic", "kind_of_order_is_decided_in_this_method": true, "net_moment_μB_per_formula_unit": 0.0, "site_moments_μB": {"Sc1": [0.17, -0.17], "Sc2": [0.15, -0.15], "Co": [0.51, -0.51], "Rh": [0.04, -0.04]}, "list_of_orders": [{"order": "the ground state's order (spins opposed in all of the Co–Sc1 pairs at 2.67 Å, none of the Co–Co pairs at 2.80 Å, 1/3 of the Sc1–Sc1 pairs at 3.30 Å and all of the Co–Co pairs at 6.97 Å)", "energy_meV_per_magnetic_atom": -14.0}, {"order": "spins opposed in all of the Co–Sc1 pairs at 2.67 Å, none of the Co–Co pairs at 2.80 Å, none of the Sc1–Sc1 pairs at 3.30 Å and none of the Co–Co pairs at 6.97 Å", "energy_meV_per_magnetic_atom": 0}, {"order": "spins opposed in all of the Co–Co pairs at 2.80 Å and all at 6.97 Å (no moment on Sc and 0.3 μB on Co)", "energy_meV_per_magnetic_atom": 38}]}, "structure": {"cell": {"a": 8.188, "b": 12.017, "c": 5.609, "beta": 121.47}, "sites": [["Sc", "8f", 0.1252, 0.1747, 0.0953], ["Sc", "8f", 0.2007, 0.4363, 0.2789], ["Co", "4e", 0, 1.0011, 0.25], ["Rh", "4e", 0, 0.6405, 0.25]], "relaxed_in": "r²SCAN", "starting_structure": "a calculated one from the Alexandria database"}, "ground_state": {"method": "r²SCAN", "program": "dft", "energy_above_hull_meV_per_atom": 51}, "notes_on_the_results": {"notes": ["By their coarse meshes of k-points, the list's energies can be several meV off.", "Spins are parallel out to 5.61 Å, and opposed in all of the Co–Co pairs at 6.96 Å and in all at 7.00 Å. The spins form alternating (010) layers, 6.0 Å apart.", "This is the lowest state found from 18 collinear starts. The list's distances and energies, per Co, are from rougher runs with fewer k-points, on the structure relaxed from parallel spins. With the two compared states relaxed and with the full k-points, this state lies 14.6 meV per Co below the state that parallel spins led to. Some spins of a parallel start turned over by themselves, so there is no relaxed parallel state to compare with. The list leaves out further states, from +40 up."]}}